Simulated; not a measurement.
{"formula": "TlCuFeBr5", "space_group": "C2/c", "property": "relaxed structure and formation energy", "method": {"name": "r²SCAN+U+rVV10 (U = 2.5 eV on Fe)", "program": "our DFT code", "known_error": "On oxides and halides with a U in our tests, it missed measured formation enthalpies by 0.03 eV per atom and volumes by 2% on average. Its competing phases and elements may have used any of our builds. Put on one zero, their energies agreed within 0.13 meV per atom in nine of ten, but about one magnetic run in fifty ended in another state."}, "notes": ["A learned potential took the relaxation's first steps, and DFT finished it. No distortion of lower symmetry was looked for, except any that an order of spins or orbitals brings, so the crystal may be unstable against one.", "The values with spin–orbit coupling rest on a further run, with no atom moved and the spins started along c. All the others leave it out. In our tests on six compounds, our DFT code and VASP differed by 0.01 eV per atom on average in the coupling's effect on the formation energy.", "The hull is built from a list of measured and predicted phases of these elements, in the same method. Most of those were relaxed by a learned potential and then loosely by DFT, which in a few left the potential's cell as it was.", "The energies of the metals with a U, and of O₂, F₂ and Cl₂, each have a shift that is fitted to measured formation enthalpies.", "A label such as Br1 counts that element's sites, in the structure's order.", "The formation energy is relative to hcp Tl, fcc Cu, Fe's fitted energy and solid Br₂.", "Our list of phases has no other structure of this formula, so none was compared.", "r²SCAN binds monovalent Cu in halides too weakly against divalent Cu and the metal, by 0.3 to 0.5 eV for each Cu atom in our tests against measurement. So it makes the real CuCl, CuBr and CuI unstable, and halides with less Cu too stable.", "r²SCAN+U+rVV10 can choose the wrong magnetic order, or give one to a crystal that really has none."], "caution": "Some of these results are doubtful; see the notes after them.", "structure": {"cell": {"a": 9.221, "b": 11.851, "c": 8.944, "beta": 107.71}, "sites": [["Tl", "4e", 0, 0.3597, 0.25], ["Cu", "4a", 0, 0, 0], ["Fe", "4e", 0, 0.6946, 0.25], ["Br", "4e", 0, 0.0768, 0.25], ["Br", "8f", 0.1253, 0.1807, 0.6101], ["Br", "8f", 0.1738, 0.4157, 0.9549]], "relaxed_in": "r²SCAN+U+rVV10 (U = 2.5 eV on Fe)", "before_relaxation": {"source": "a calculated one from the Alexandria database", "space_group": "C2/c", "cell": {"a": 9.768, "b": 12.457, "c": 8.817, "beta": 107.56}, "sites": [["Tl", "4e", 0, 0.3443, 0.25], ["Cu", "4a", 0, 0, 0], ["Fe", "4e", 0, 0.6852, 0.25], ["Br", "4e", 0, 0.0714, 0.25], ["Br", "8f", 0.1231, 0.1999, 0.6202], ["Br", "8f", 0.1624, 0.4237, 0.9425]]}}, "values": {"formation_energy_eV_per_atom": -0.66, "energy_above_hull_meV_per_atom": 65, "band_gap_eV": 0.36, "gap_is_direct": false, "least_direct_gap_eV": 0.45, "density_g_per_cm3": 5.16, "volume_Å3_per_atom": 29.1, "magnetic_order": "ferromagnetic", "kind_of_order_is_decided_in_this_method": false, "net_moment_μB_per_formula_unit": 5.0, "formation_energy_with_spin_orbit_eV_per_atom": -0.635, "band_gap_with_spin_orbit_eV": 0.36, "dimensions_of_bonding": 3, "is_polar": false, "nearest_neighbours_Å": {"Cu–Br": 2.41, "Fe–Br": 2.42, "Tl–Br": 3.33}, "neighbours": {"Tl": "9 Br at 3.33 to 3.73 Å", "Cu": "6 Br (2 at 2.41, 2 at 2.49 and 2 at 3.08 Å) [CuBr₆ octahedron, uneven bonds, angles 85 to 95°]", "Fe": "4 Br (2 at 2.42 and 2 at 2.44 Å) [FeBr₄ tetrahedron, angles 104 to 115°]", "Br1": "2 Cu at 2.41 Å (136° apart) and 1 Tl at 3.35 Å", "Br2": "1 Fe at 2.44 Å, 1 Cu at 2.49 Å (Fe–Br–Cu 119°) and 2 Tl at 3.33 and 3.73 Å", "Br3": "1 Fe at 2.42 Å, 1 Cu at 3.08 Å and 2 Tl at 3.35 and 3.54 Å"}, "shortest_distances_of_other_pairs_Å": {"Tl–Fe": 3.97}, "lowest_mixture_of_other_formulas": [{"formula": "TlFeBr3", "space_group": "Pnma", "share_of_atoms": 0.625, "formation_energy_eV_per_atom": -0.907, "structure_is_from": "the Materials Project"}, {"formula": "CuBr2", "space_group": "C2/m", "share_of_atoms": 0.375, "formation_energy_eV_per_atom": -0.422, "structure_is_from": "the Materials Project"}], "energy_above_that_mixture_meV_per_atom": 65}, "notes_on_the_results": {"notes": ["Through its 9 Br, Tl shares edges with 4 Tl, 4 Cu and 3 Fe, and corners with 2 Cu and 2 Fe. Through its 6 Br, Cu shares edges with 4 Tl, and corners with 2 Tl, 2 Cu (Cu–Br–Cu 136°) and 4 Fe. Through its 4 Br, Fe shares edges with 3 Tl, and corners with 2 Tl and 4 Cu.", "The magnetic order is undecided, since the lowest states are too close to rank with confidence.", "The gap depends on the order: in r²SCAN+U+rVV10 and on the same k-points, another state, with opposed spins and no net moment, has a gap that is 0.14 eV wider.", "Occupations of the d shells' natural orbitals, out of 1 for each spin, with U = 2.5 eV on Fe: Fe, majority 1.00 × 5 and minority 0.86, 0.14, 0.12, 0.08, 0.06.", "The electrons with a U may settle in several states, and this is the lowest that a search found in this cell.", "The band gap is indirect, from a point near k = (0.34, 0, 0.09) to a point near k = (0, 0.68, 0). Both edges of the gap belong to the minority spin. The least direct gap within one spin lies at a point near k = (0.39, 0, 0.07). Here k is in the reciprocal axes of the conventional cell.", "Spin–orbit coupling changes the gap by at most a third, and on average narrows the direct gaps by under a third of the least one, so the bands are taken not to be inverted by it.", "The crystal has moments on Cu, which has no U, and in our tests on such compounds the gap in r²SCAN+U+rVV10 was typically a third of HSE06's."]}, "run_times": {"relaxation_and_ground_state": ["The learned potential PET-OMat, first guess at the structure, which DFT may not use (16 atoms): 14 s on 4 vCPUs (Intel Xeon).", "Our DFT code, r²SCAN+U+rVV10 single point, 16 runs (spin-polarised): from 7 s (16 atoms, 3×3×3 k-mesh) to 74 s (32 atoms, 21 k-points, light settings) on 16 vCPUs, summing to 7.8 min.", "Our DFT code, r²SCAN+U+rVV10 single point, 3 runs (16 atoms, light settings): from 22 s (30 k-points) to 35 s (16 k-points, spin-polarised) on 4 vCPUs (Intel Xeon), summing to 89 s.", "Our DFT code, r²SCAN+U+rVV10 search for the lowest filling of the orbitals, 2 runs (16 atoms, 9 k-points, spin-polarised, light settings): 90 s to 4.5 min each on 4 vCPUs (Intel Xeon).", "Our DFT code, r²SCAN+U+rVV10 relaxation, 10 runs (spin-polarised): from 37 s (16 atoms, 128 k-points, 2 steps) to 13 min (64 atoms, 32 k-points, 2 steps) on 16 vCPUs (Intel Xeon), summing to 42 min.", "Our DFT code, r²SCAN+U+rVV10 single point, 7 runs (spin-polarised, light settings): from 39 s (16 atoms, 30 k-points) to 13 min (32 atoms, 24 k-points) on 16 vCPUs, summing to 30 min.", "Our DFT code, r²SCAN+U+rVV10 single point (64 atoms, 12 k-points, spin-polarised, light settings): 8.9 min on 32 vCPUs (Intel Xeon).", "Our DFT code, r²SCAN+U+rVV10 single point with band energies, 4 runs (16 atoms, spin-polarised): from 20 s (30 k-points, bands at 21 k-points) to 2.0 min (128 k-points, bands at 109 k-points) on 16 vCPUs (Intel Xeon), summing to 3.8 min.", "Our DFT code, r²SCAN+U+rVV10+SOC single point with band energies, 2 runs (16 atoms, 30 k-points): 86 s (bands at 21 k-points) and 2.4 min (with a search for the band edges over many further k-points) on 16 vCPUs (Intel Xeon).", "Together these used 28 vCPU-hours."]}}